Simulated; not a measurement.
{"formula": "Ag3PuCl6", "space_group": "R-3", "property": "relaxed structure and formation energy", "method": {"name": "r²SCAN+rVV10", "program": "dft", "known_error": "On compounds of Pa to Cm in our tests, with or without rVV10, it missed over 50 measured formation enthalpies by 0.07 to 0.08 eV per atom and 147 volumes by 2.2% on average."}, "notes": ["A learned potential took the relaxation's first steps, and DFT finished it. No distortion of lower symmetry was looked for, except any that an order of spins or orbitals brings, so the crystal may be unstable against one.", "The values with spin–orbit coupling rest on a further run, with no atom moved and the spins started along c. All the others leave it out. With Pa to Cm we haven't tested the coupling's effect on the formation energy against measurement, and it can differ much between functionals and between programs.", "The hull is built from a list of measured and predicted phases of these elements, in the same method. Most of those were relaxed by a learned potential and then loosely by DFT, which in a few left the potential's cell as it was.", "In our tests the cohesive energies of 22 transition metals missed by 0.4 eV per atom on average, and a compound carries its elements' errors in proportion.", "In our tests the cohesive energies of Th to Cm missed by up to 1 eV per atom.", "The density takes Pu's mass number as 244.", "A label such as Ag1 counts that element's sites, in the structure's order.", "The formation energy is relative to fcc Ag, distorted δ-Pu (not its usual form, antiferromagnetic in r²SCAN+rVV10, unlike the real metal) and Cl₂ molecules.", "Our list of phases has no other structure of this formula, so none was compared.", "A partly filled 5f shell has several states in r²SCAN, and a calculation can end in one that is up to 0.1 eV per atom above the lowest, with another gap and another ranking of the magnetic orders.", "The moments on plutonium are the spins alone, without the orbital moment, which opposes the spin and is usually as large or larger. The real moments on plutonium, and their order, may be quite different, or they may vanish. With five 5f electrons plutonium's real moment is about 1 μB at most, and with six it is zero, so a larger spin here doesn't mean a larger real moment.", "Plutonium has no stable isotope, so this crystal is radioactive.", "With spin–orbit coupling a gap in r²SCAN+rVV10 is usually too narrow, so it needn't be nearer the real one than the gap without.", "r²SCAN+rVV10 can choose the wrong magnetic order, or give one to a crystal that really has none."], "caution": "Some of these results are doubtful; see the notes after them.", "structure": {"cell": {"a": 6.757, "c": 19.259}, "sites": [["Ag", "3a", 0, 0, 0], ["Ag", "6c", 0, 0, 0.3154], ["Pu", "3b", 0, 0, 0.5], ["Cl", "18f", 0.0126, 0.3261, 0.5861]], "relaxed_in": "r²SCAN+rVV10", "before_relaxation": {"source": "a calculated one from the Alexandria database", "space_group": "R-3", "cell": {"a": 6.969, "c": 19.114}, "sites": [["Ag", "3a", 0, 0, 0], ["Ag", "6c", 0, 0, 0.3058], ["Pu", "3b", 0, 0, 0.5], ["Cl", "18f", 0.0144, 0.3176, 0.5874]]}}, "values": {"formation_energy_eV_per_atom": -1.358, "energy_above_hull_meV_per_atom": 52, "cohesive_energy_eV_per_atom": 3.47, "band_gap_eV": 1.04, "gap_is_direct": true, "least_direct_gap_eV": 1.04, "density_g_per_cm3": 5.11, "volume_Å3_per_atom": 25.38, "magnetic_order": "ferromagnetic", "kind_of_order_is_decided_in_this_method": false, "net_moment_μB_per_formula_unit": 5.0, "formation_energy_with_spin_orbit_eV_per_atom": -1.342, "band_gap_with_spin_orbit_eV": 0.87, "dimensions_of_bonding": 3, "is_polar": false, "nearest_neighbours_Å": {"Ag–Cl": 2.65, "Pu–Cl": 2.72}, "neighbours": {"Ag1": "6 Cl at 2.72 Å [AgCl₆ octahedron]", "Ag2": "6 Cl (3 at 2.65 and 3 at 2.88 Å) [AgCl₆ octahedron, angles 81 to 101°]", "Pu": "6 Cl at 2.72 Å [PuCl₆ octahedron, angles 87 to 93°]", "Cl": "3 Ag (1 at 2.65, 1 at 2.72 and 1 at 2.88 Å) and 1 Pu at 2.72 Å"}, "shortest_distances_of_other_pairs_Å": {"Ag–Pu": 3.55, "Ag–Ag": 3.92}, "lowest_mixture_of_other_formulas": [{"formula": "AgCl", "space_group": "Fm-3m", "share_of_atoms": 0.6, "formation_energy_eV_per_atom": -0.673, "structure_is_from": "the Materials Project"}, {"formula": "PuCl3", "space_group": "P6_3/m", "share_of_atoms": 0.4, "formation_energy_eV_per_atom": -2.514, "structure_is_from": "the Materials Project"}], "energy_above_that_mixture_meV_per_atom": 52}, "notes_on_the_results": {"notes": ["The lowest orders that were compared lie within 1 meV per magnetic atom of each other, so in this method the crystal would order only below about 10 K, if at all, unless other pairs of spins couple more strongly.", "Through its 6 Cl, Ag1 shares edges with 6 Ag, and corners with 6 Pu. Through its 6 Cl, Ag2 shares a face with 1 Pu, edges with 6 Ag, and corners with 3 Pu. Through its 6 Cl, Pu shares faces with 2 Ag, and corners with 12 Ag.", "The magnetic order is undecided, since the lowest states are too close to rank with confidence.", "A distortion to a lower symmetry strains the crystal by up to 0.5% and shifts atoms by up to 0.01 Å, which is averaged out in the structure that is given. Before that averaging, Pu has 6 Cl (4 at 2.72 and 2 at 2.74 Å).", "The band gap is direct, at the zone-boundary point k = (0.5, 0, 0.5). Both edges of the gap belong to the majority spin. r²SCAN puts the filled 5f levels of plutonium too high and the empty ones too low, so the real gap may be much wider than r²SCAN's, as it was by 1.5 to 2 eV in our tests of three dioxides. Here k is in the reciprocal axes of the conventional cell."]}, "run_times": {"relaxation_and_ground_state": ["The learned potential PET-OMat, first guess at the structure, which DFT may not use (10 atoms): 5 s on 4 vCPUs (AMD EPYC).", "r²SCAN+rVV10 single point, 2 runs (10 atoms, spin-polarised): 53 s (50 k-points) and 54 s (4×4×4 k-mesh, light settings) on 4 vCPUs (Intel Xeon).", "r²SCAN+rVV10 single point, 8 runs (spin-polarised): from 23 s (20 atoms, 32 k-points, light settings) to 5.7 min (20 atoms, 100 k-points) on 16 vCPUs (Intel Xeon), summing to 11 min.", "r²SCAN+rVV10 single point (20 atoms, 100 k-points, spin-polarised): 11 min on 32 vCPUs (Intel Xeon).", "r²SCAN+rVV10 relaxation, 2 runs (spin-polarised): 52 s (10 atoms, 81 k-points, 7 steps) and 14 min (20 atoms, 100 k-points, 8 steps) on 16 vCPUs.", "r²SCAN+rVV10 single point with band energies, 3 runs (10 atoms, spin-polarised): from 49 s (3×3×3 k-mesh, bands at 19 k-points) to 3.7 min (168 k-points, bands at 114 k-points) on 16 vCPUs (Intel Xeon), summing to 6.4 min.", "r²SCAN+rVV10+SOC single point with band energies, 2 runs (10 atoms, 3×3×3 k-mesh): 2.7 min (bands at 19 k-points) and 6.1 min (with a search for the band edges over many further k-points) on 16 vCPUs (Intel Xeon).", "Together these used 17 vCPU-hours."]}}